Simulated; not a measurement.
{"formula": "K2ErPuTe4", "space_group": "P2/m", "property": "effective masses", "method": {"name": "r²SCAN+rVV10 without spin–orbit coupling or phonons, as the bare bands' conductivity masses, averaged over each edge's carriers at 300 K", "program": "Our DFT code and BoltzTraP2 26.3.1", "known_error": "We have no test on magnets or on bands as narrow as its electrons', whose masses depend strongly on the functional, and whose real carriers often hop as small polarons."}, "notes": ["A carrier's mass is the harmonic mean over directions.", "The distance to the next band is the least at one k-point, among the states within 0.1 eV of the edge.", "Real 4f levels, which are left out, can lie within the gap, and then take the place of a band edge.", "The moments are held in their order, which a real crystal may have lost at 300 K. Another order, even of nearly the same energy, can halve or double a heavy mass.", "Values are capped at 50 mₑ. A heavier mass is only rough, and the interpolation's noise can make it far too light.", "In reality an actinide's 5f bands are much changed by spin–orbit coupling and by correlation, which are left out, so the figures for any edge that is made of them are only a rough guide.", "The remaining notes are on the crystal's structure and ground state.", "Er is calculated as trivalent, with its 4f electrons held in the core, so their moment and levels are left out. Its PAW file is pslibrary's, regenerated with an added f projector that was set by agreement with VASP.", "A partly filled 5f shell has several states in r²SCAN, and a calculation can end in one that is up to 0.1 eV per atom above the lowest, with another gap and another ranking of the magnetic orders.", "With moments on an open 5f shell, the gap in r²SCAN+rVV10 was typically one to two thirds of HSE06's in our tests, both without spin–orbit coupling, which may narrow them.", "With spin–orbit coupling a gap in r²SCAN+rVV10 is usually too narrow, so it needn't be nearer the real one than the gap without.", "The ground state's values with spin–orbit coupling are our DFT code's without it, plus the changes that VASP finds in r²SCAN, since our DFT code can't add it with our PAW files that hold 4f electrons in the core.", "r²SCAN+rVV10 can choose the wrong magnetic order, or give one to a crystal that really has none."], "caution": "Some of these results are doubtful; see the notes after them.", "values": {"electron_mass_mₑ": 11, "electron_masses_by_direction_mₑ": {"along b": 4.9, "at 3° from a": 17, "at 3° from the normal to the ab plane": "over 50"}, "electron_density_of_states_mass_mₑ": 14, "effective_density_of_conduction_states_at_300_K_per_cm3": 1.3e+21, "distance_to_the_next_conduction_band_of_its_spin_eV": 0.0, "hole_mass_mₑ": 0.72, "hole_masses_by_direction_mₑ": {"at 3° from a": 0.33, "along b": 1.1, "at 3° from the normal to the ab plane": 4.4}, "hole_density_of_states_mass_mₑ": 0.91, "effective_density_of_valence_states_at_300_K_per_cm3": 2.2e+19, "distance_to_the_next_valence_band_of_its_spin_eV": 0.11}, "structure": {"cell": {"a": 7.836, "b": 4.486, "c": 8.466, "beta": 107.77}, "sites": [["K", "1a", 0, 0, 0], ["K", "1e", 0.5, 0.5, 0], ["Er", "1f", 0, 0.5, 0.5], ["Pu", "1g", 0.5, 0, 0.5], ["Te", "2m", 0.2294, 0, 0.7104], ["Te", "2n", 0.2545, 0.5, 0.2869]], "relaxed_in": "r²SCAN+rVV10", "starting_structure": "a calculated one from the Alexandria database"}, "ground_state": {"method": "r²SCAN+rVV10", "program": "our DFT code", "energy_above_hull_meV_per_atom": 2, "magnetic_order_without_4f_moments": "antiferromagnetic"}, "notes_on_the_results": {"notes": ["Electrons: 4.86 mₑ along b, 16.7 at 3° from a and 170 at 3° from the normal to the ab plane, with a harmonic mean of 11.0. Their density-of-states mass, with all bands and valleys, is 13.7 mₑ. At the edge's own wavevector, the next band of its spin lies 0.11 eV higher. Among the states within 0.1 eV of the edge, that vertical distance falls to zero.", "The gap of these bands, 0.77 eV, is well under HSE06's, 1.91, so their edges may be other states than the real ones, or have other shapes.", "The magnetic cell is twice as large as the crystal's primitive cell. That folds the bands, so the next band can be the same one, brought from another wavevector.", "The remaining notes are on the crystal's structure and ground state.", "The ground state's moments on plutonium are the spins alone, without the orbital moments that spin–orbit coupling brings. The real moments on plutonium, and their order, may be quite different, or they may vanish.", "The ground state's band edges weren't searched for again with spin–orbit coupling, so its gap with that may be too wide."]}, "run_times": {"this_property": ["Our DFT code, r²SCAN+rVV10 single point with band energies, 7 runs (16 atoms, 84 k-points, spin-polarised): from 2.5 min (bands at 230 k-points) to 9.8 min (bands at 320 k-points) on 16 vCPUs, summing to 40 min.", "BoltzTraP2, band interpolation and Boltzmann transport (16 atoms, 12 bands, 595 irreducible k-points): 15 s on 4 vCPUs (Intel Xeon).", "Together these used 11 vCPU-hours."]}}